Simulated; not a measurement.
{"formula": "V6MoFe5", "space_group": "Immm", "property": "magnetocrystalline anisotropy and orbital moments", "method": {"name": "r²SCAN with spin–orbit coupling, in the projected form, by second variation, summed by tetrahedra, without the spins' canting", "program": "dft", "known_error": "On 20 ferromagnetic metals in our tests, given their measured structures and orders, it had the measured easy direction for 16 and the anisotropy constant within a factor of two for 10, but another order can reverse its sign. r²SCAN has no unique form for spins that can tilt. On 60 random magnets with small cells, in the DFT code but with smearing, older PAW data and coarser k-meshes, the spin–orbit part in its multicollinear form, which we trust less, differed from the projected form's by a median of 21%, and had the other sign for 6."}, "notes": ["The anisotropy is for 0 K, and includes the dipolar energy. We haven't tested the orbital moments against measurements.", "The remaining notes are on the crystal's structure and ground state.", "r²SCAN puts the magnetic metals Cr, Fe and Co too low in energy beside many of their compounds, so one that has been made can seem unstable, most of all where that element is among its competing phases.", "r²SCAN can give a metal moments that are too large, or that the real one lacks, and can choose the wrong order."], "caution": "Some of these results are doubtful; see the notes after them.", "values": {"anisotropy_constant_MJ_per_m3": 0.02, "anisotropy_energy_meV_per_magnetic_atom": 0.0018, "easy_axis": "c", "hard_axis": "b", "direction_is_clear_of_the_k_point_error": false, "spin_magnetisation_T": 0.26, "orbital_moments_μB": {"spins along c": {"V1": -0.027, "V2": -0.027, "Fe1": 0.046, "Fe2": 0.046, "Fe3": 0.043}, "spins along a": {"V1": -0.027, "V2": -0.027, "Fe1": 0.047, "Fe2": 0.046, "Fe3": 0.043}}}, "structure": {"cell": {"a": 4.188, "b": 5.914, "c": 12.567}, "sites": [["V", "4g", 0, 0.2543, 0], ["V", "8l", 0, 0.2479, 0.3315], ["Mo", "2b", 0, 0.5, 0.5], ["Fe", "2c", 0.5, 0.5, 0], ["Fe", "4i", 0, 0, 0.1683], ["Fe", "4j", 0.5, 0, 0.3326]], "relaxed_in": "r²SCAN", "starting_structure": "a calculated one from the Alexandria database"}, "ground_state": {"method": "r²SCAN", "program": "dft", "energy_above_hull_meV_per_atom": 56, "magnetic_order": "ferrimagnetic"}, "notes_on_the_results": {"notes": ["In the calculated order, spins are opposed in all of the Fe2–V2 pairs at 2.52 Å and in all of the Fe1–V1 pairs at 2.55 Å. An element's sites are numbered as they come in the structure. The real crystal's pattern can be another.", "Spin–orbit coupling is added to the collinear state by second variation. In r²SCAN the spin moments within atomic spheres are V1 −1.16, V2 −1.30, Mo 0.58, Fe1 2.49, Fe2 2.50, Fe3 2.45 μB. The magnetic atoms are taken to be those of V1, V2, Fe1, Fe2 and Fe3.", "The easiest direction comes out as c. Spins along a cost 0.0018 meV per magnetic atom more, and along b, the hardest, 0.0046. The barrier between the first two is K = 0.0199 MJ/m³, to within about 0.0146 from the k-points and how they are summed. K is too near its error, so which direction is easier isn't settled.", "In meV per magnetic atom, the energy along a less that along c is made of +0.0017 from spin–orbit coupling in second variation with smearing, +0.0000 from removing the smearing and +0.0001 from the dipolar fields between the atoms (without a sample's shape). Half the change in each element's spin–orbit energy is V −0.0015, Mo +0.0035, Fe −0.0004. That splits what two elements cause together equally between them, and would add up to the first part if second order were exact.", "Orbital moments are means over a site's atoms, projected on orthogonalised (Löwdin) atomic orbitals, in second variation, and positive where parallel to the atom's spin.", "The anisotropy field 2|K|/M would be 0.193 T and the hardness 0.61, but no field, magnetic hardness or energy product is given as a value, since K's sign isn't settled.", "The dipolar part is summed over the spin density of the run without spin–orbit coupling. It leaves out each atom's field on itself, taking an atom to be all the points that lie nearest to it.", "In its projected form, r²SCAN sees the spin density only along the direction that is being tested, so a tilt of the spins away from that direction has no exchange field. Symmetry lets the spins cant when they lie along some of these directions. The projected form leaves out the energy of that canting, which can exceed the whole anisotropy, and reverse its sign.", "The finest k-mesh has 1,944 points. The directions' energies are summed on it by tetrahedra, which have no smearing but converge more slowly with the k-mesh. The density, the spin and orbital moments and the elements' shares have a Gaussian smearing of 0.1 eV. The PAW data and the cutoff, of 561 eV, are the defaults of the DFT code."]}, "run_times": {"this_property": ["r²SCAN single point (12 atoms, 243 k-points, spin-polarised): 38 s on 4 vCPUs (Intel Xeon).", "NumPy and SciPy, dipolar sum over the spin density: 8 s on 4 vCPUs (Intel Xeon).", "r²SCAN single point with force-theorem magnetic anisotropy, continued from the converged state (12 atoms, 243 k-points, 1,944-point k-mesh for the non-self-consistent bands, spin-polarised): 7.2 min on 4 vCPUs (Intel Xeon).", "Together these used 32 vCPU-minutes."]}}